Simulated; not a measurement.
{"formula": "TaCo3", "space_group": "I4/mmm", "property": "optical response and colour of a metal", "method": {"name": "r²SCAN", "program": "dft", "known_error": "In our tests on 21 metals, its reflectance near 633 nm missed the measured one by 4 percentage points in the median, but by 19 to 28 in copper, TiN and AuAl₂, and in an earlier test by 38 in VN."}, "notes": ["The spectrum is that of independent particles, without local fields or spin–orbit coupling. The free electrons' damping isn't calculated, but taken as 0.1 eV. The transitions between bands are smeared by 0.1 eV, and their lifetimes, which would smooth peaks and dips, are left out.", "A reflectance is a flat surface's at normal incidence, and the colour is that of its mirror reflection in daylight. They and ε are means over polarisations. The film is free-standing and has that mean ε, and the sunlight is AM1.5G. The sphere is far smaller than the wavelength, and a value for a range is a mean over photon energy. The dip is the lowest clear local minimum from 390 to 750 nm, and its place is only rough.", "These are the figures of the magnetic order that is given, and can change much with that order. The plasma energy and colour can be far off if the moments are false.", "The lowest plasmon is taken as the first energy at which ε₁ rises through zero with an ε₂ under 2, or under 5 if that zero is sharp. The strongest peak of energy loss can lie far higher. Over 8 eV ε₁ often grazes zero, so the plasmon can be many eV wide, and another zero could have counted. Its energy hasn't been tested against measurement.", "The remaining notes are on the crystal's structure and ground state.", "r²SCAN puts the magnetic metals Cr, Fe and Co too low in energy beside many of their compounds, so one that has been made can seem unstable, most of all where that element is among its competing phases.", "r²SCAN can give a metal moments that are too large, or that the real one lacks, and can choose the wrong order."], "caution": "The crystal's structure or ground state is in some doubt; see the notes after the results.", "values": {"unscreened_plasma_energy_of_free_electrons_eV": 3.36, "least_unscreened_plasma_energy_over_polarisations_eV": 3.17, "polarisation_of_plasmon_and_onset": "none, as they are those of the mean ε", "lowest_plasmon_eV": 17.01, "interband_onset_eV": null, "reflectance_percent": {"450 nm": 60, "550 nm": 59, "633 nm": 57, "650 nm": 57}, "permittivity_at_633_nm": {"ε1": 14, "ε2": 32}, "dip_in_reflectance": {"wavelength_nm": 740, "reflectance_percent": 56}, "interband_ε2": {"0.5 eV": 39, "0.75 eV": 44, "1 eV": 36, "1.25 eV": 33, "1.5 eV": 31, "2 eV": 31, "3 eV": 29, "5 eV": 10}, "colour_CIELAB": {"L*": 81, "a*": -1, "b*": -2, "C*": 2}, "sunlight_absorbed_by_an_opaque_piece_percent": 41, "daylight_through_a_10_nm_film_percent": 12, "width_of_hyperbolic_range_eV": 0.0, "absorption_of_a_small_sphere_in_water_um2_per_um3": {"400 to 700 nm": 7.3, "700 to 1350 nm": 3.3}, "mean_interband_ε2_from_800_to_2500_nm": 37}, "structure": {"cell": {"a": 3.594, "c": 15.012}, "sites": [["Ta", "4e", 0, 0, 0.1182], ["Co", "4c", 0, 0.5, 0], ["Co", "4d", 0, 0.5, 0.25], ["Co", "4e", 0, 0, 0.3783]], "relaxed_in": "r²SCAN", "starting_structure": "a calculated one from the Alexandria database"}, "ground_state": {"method": "r²SCAN", "program": "dft", "energy_above_hull_meV_per_atom": 55, "magnetic_order": "ferromagnetic"}, "notes_on_the_results": {"notes": ["The free electrons' plasma energy is 3.36 eV (3.4 across c and 3.2 along c). The mean ε₁ first rises through zero at 0.45 eV, but with an ε₂ of 52 that is too damped to count as a plasmon. The lowest zero that is sharp, or has little loss, is the plasmon at 17.01 eV.", "Up to 8 eV, the mean ε₂ of the transitions between bands has a local peak of 36 at 2.4 eV. It is already over 1 at 0.3 eV, the lowest energy that is looked at, so no onset is given. A clear window, in which it stays under 1 just above the plasmon, is looked for only where the plasmon lies under 5 eV.", "At 633 nm, depending on the polarisation, it reflects 57% across c and 55% along c, a contrast of 2 points.", "The absorption of a small sphere of it in water has no strong, clear peak between 0.5 and 5 eV, but rises to 48 μm² per μm³ by 5 eV. The sphere's plasmon needs ε₁ near −3.5 and a small ε₂.", "From 2.70 eV to 3.01 eV, ε₁ is negative for one polarisation and positive for another, and that is the widest of several such stretches. But to count as hyperbolic it has to be larger in size than ε₂ in both, and no such range is 0.05 eV wide. Within that stretch it comes nearest at 2.89 eV, where ε is −3.9 + 31i across c and 4.1 + 30i along c.", "The remaining notes are on the crystal's structure and ground state.", "Another structure of this formula, a measured one (COD 1538487) in space group R-3m, lies 34 meV per atom below the crystal."]}, "run_times": {"this_property": ["r²SCAN single point with independent-particle optics (8 atoms, 1,024 k-points, 512-point k-mesh for the optics, 139 bands, k·p interpolation between the k-points, spin-polarised): 4.9 min on 4 vCPUs (Intel Xeon)."]}}